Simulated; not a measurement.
{"formula": "W7MoSe16", "space_group": "P-6m2", "property": "lattice thermal conductivity", "of": {"temperature_K": 600}, "method": {"name": "the phonons' Boltzmann equation with three-phonon, four-phonon and isotope scattering, and wave-like tunnelling between branches, on forces from r²SCAN+rVV10", "program": "The DFT code, phono3py 4.13 and FourPhonon 1.3, with our own scripts for the force constants", "known_error": "In our test of r²SCAN+rVV10 near 300 K on 14 crystals of layers or chains, and none of molecules, it was typically a factor of 1.4 from the measured value, and mostly too high."}, "notes": ["The conductivity is the ordered model's. Scattering by disorder is left out, so the disordered alloy's may be several times lower, above all where it mixes unlike masses.", "The conductivity is a mean over directions, for the perfect lattice as it is at 0 K, whether or not that survives to this temperature.", "The force constants were fitted to the forces in 58 randomly displaced supercells, with Born charges found by perturbation theory with r²SCAN.", "The strongest bonds set the cubic forces' share, which says little of a loosely held atom.", "The carriers' medians are weighted by the heat that each mode carries, and that of the free path needn't be the product of the other two. These medians follow whichever modes still carry the heat, so more scattering can raise them.", "Branches are counted from the lowest at each wavevector.", "The phonons' mesh has 405 wavevectors, and a listed mode's share of the heat is that of all its equivalent wavevectors together. The modes nearest Γ also stand for the longer waves that the mesh misses, so their shares, and those of the lowest frequencies, depend on the mesh.", "Tunnelling between branches is in the conductivity, and is left out of the shares of the heat and of the medians. Tunnelling isn't calculated again for any figure in grains, with one isotope or without four-phonon scattering.", "The grains' walls are taken to scatter every phonon.", "This cell is nearly made up of copies of a smaller one, whose branches it folds together, so tunnelling's share isn't settled. In our test, on structures that a learned potential relaxed and with its forces, practically pure MgO, Si and AlN in cells of 16 to 64 atoms got 11 to 25% less conductivity than in their own cells, and up to 22% of it counted as tunnelling, against under 1%.", "Wavevectors q are in the reciprocal axes of the conventional cell.", "The values leave out spin–orbit coupling."], "caution": "Some of these results are doubtful; see the notes after them.", "values": {"conductivity_W_per_m_K": 16, "conductivity_by_axis_W_per_m_K": null, "isotopically_pure_conductivity_W_per_m_K": 16, "conductivity_in_100_nm_grains_W_per_m_K": 8.5, "lattice_thermal_diffusivity_mm2_per_s": 8.1, "isochoric_heat_capacity_MJ_per_m3_K": 1.96, "heat_carriers": {"median_free_path_nm": 86, "median_speed_km_per_s": 2.7, "median_lifetime_ps": 27, "percent_of_heat_capacity_that_carries_half_the_heat": 2.5}, "frequency_below_which_heat_is_carried_cm-1": {"50%": 60, "90%": 104}, "percent_of_heat_by_frequency_cm-1": {"0 to 40": 29, "40 to 60": 23, "60 to 80": 20, "80 to 100": 17, "100 to 120": 8, "over 120": 4}, "percent_of_heat_by_branch": {"1": 11, "2": 10, "3": 10, "4": 14, "5": 20, "6": 13, "7 to 72": 21}, "modes_that_carry_the_most_heat": [{"branch": 4, "at": "q = (1/9, 0, 1/5)", "equivalent_wavevectors": 12, "frequency_cm-1": 31, "speed_km_per_s": 4.5, "lifetime_ps": 73, "percent_of_heat": 3.9}, {"branch": 4, "at": "q = (1/9, 0, 0)", "equivalent_wavevectors": 6, "frequency_cm-1": 31, "speed_km_per_s": 4.6, "lifetime_ps": 82, "percent_of_heat": 2.9}, {"branch": 5, "at": "q = (1/9, 0, 2/5)", "equivalent_wavevectors": 12, "frequency_cm-1": 33, "speed_km_per_s": 4.0, "lifetime_ps": 57, "percent_of_heat": 2.2}, {"branch": 5, "at": "q = (2/9, 1/9, 1/5)", "equivalent_wavevectors": 24, "frequency_cm-1": 76, "speed_km_per_s": 3.7, "lifetime_ps": 32, "percent_of_heat": 2.0}, {"branch": 5, "at": "q = (2/9, 1/9, 2/5)", "equivalent_wavevectors": 24, "frequency_cm-1": 76, "speed_km_per_s": 3.6, "lifetime_ps": 33, "percent_of_heat": 1.9}, {"branch": 5, "at": "q = (1/9, 1/9, 1/5)", "equivalent_wavevectors": 12, "frequency_cm-1": 52, "speed_km_per_s": 4.2, "lifetime_ps": 39, "percent_of_heat": 1.7}, {"branch": 5, "at": "q = (2/9, 0, 1/5)", "equivalent_wavevectors": 12, "frequency_cm-1": 60, "speed_km_per_s": 4.2, "lifetime_ps": 40, "percent_of_heat": 1.5}, {"branch": 5, "at": "q = (1/9, 1/9, 2/5)", "equivalent_wavevectors": 12, "frequency_cm-1": 53, "speed_km_per_s": 4.1, "lifetime_ps": 34, "percent_of_heat": 1.3}], "heat_capacity_weighted_anharmonic_linewidth_percent_of_frequency": 0.5, "cubic_forces_at_classical_thermal_displacements_percent_of_harmonic": 18, "four_phonon_percent_of_heat_carrying_phonons_scattering": 4, "tunnelling_percent_of_conductivity": null}, "structure": {"cell": {"a": 6.602, "c": 13.143}, "sites": [["W", "1a", 0, 0, 0], ["W", "3j", 0.5, 0.5, 0], ["W", "3k", 0.8327, 0.1673, 0.5], ["Mo", "1d", "1/3", "2/3", 0.5], ["Se", "2g", 0, 0, 0.3737], ["Se", "2h", "1/3", "2/3", 0.1267], ["Se", "6n", 0.5001, 0.4999, 0.3734], ["Se", "6n", 0.8333, 0.1667, 0.1267]], "relaxed_in": "r²SCAN+rVV10", "starting_structure": "an ordered model of a disordered alloy, made by putting other elements into a structure from the Materials Project or the Crystallography Open Database and relaxing it with the learned potential PET-OMat"}, "ground_state": {"method": "r²SCAN+rVV10", "program": "dft", "energy_above_hull_meV_per_atom": 0, "magnetic_order": "none"}, "notes_on_the_results": {"notes": ["The values by direction aren't settled, since the mesh of phonons is too coarse for them.", "The conductivity would be 5% higher without four-phonon scattering, and 15% lower in the relaxation-time approximation.", "Our own correction for the longest sound waves, which phono3py's mesh samples poorly, gives 5% of the conductivity.", "A separate calculation of its harmonic spectrum, by frozen waves, found no imaginary mode at its own wavevectors.", "The remaining notes are on the crystal's structure and ground state.", "At its size, the gap in r²SCAN+rVV10 is typically 20 to 40% too narrow, by our tests, and can be under half the real one."]}, "run_times": {"this_property": ["Drawing of randomly displaced supercells: 2 s on 4 vCPUs (Intel Xeon).", "r²SCAN+rVV10 single point, 62 runs: from 22 s (96 atoms, 3 k-points) to 88 s (120 atoms, 6 k-points) on 16 vCPUs (AMD EPYC), summing to 47 min.", "r²SCAN DFPT permittivity and Born charges with their ground state (24 atoms, 75 k-points, 75-point k-mesh for the density and further k-points of its own for the field's response): 4.0 min on 4 vCPUs (AMD EPYC 9R45).", "phono3py and FourPhonon, phonon Boltzmann transport with three-phonon scattering and randomly sampled four-phonon processes, after a fit of force constants to given forces (24 atoms, 405 three-phonon q-points): 5.1 min on 16 vCPUs (Intel Xeon).", "Together these used 14 vCPU-hours."]}}